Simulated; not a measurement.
{"material": "amorphous SiO₂/largely crystalline HfO₂ with an oxide layer of 50% Dy and 50% Sn", "family": "dipole layers between amorphous silica and largely crystalline hafnia", "design": {"dopant": "Sn", "codopant": "Dy", "share": 50}, "added_cations_1e14_per_cm2": {"Dy": 3.63, "Sn": 3.63}, "method": "Learned potentials made this structure. NEP89 quenched the two films, and PET-MAD relaxed them, and then, with every mass set to 25 u, melted the middle of the stack at 5000 K, held it at 3200 K for 4.5 ps, cooled it to 1400 K in 9 ps and then to 100 K, and relaxed it. r²SCAN in our DFT code at 500 eV (PAW, Γ point, dipole correction) then relaxed it for up to 12 steps, towards 0.12 eV/Å. Atoms tagged 0 stayed where the potentials put them, and those tagged 2 moved as one body. The undoped stacks' and crystalline oxides' values were calculated beforehand in our DFT code, with the same PAW files. A threshold shift is the vacuum step of a blank, which is the same stack with a layer of HfO₂, less this stack's. The learned potential is poor for open 4f shells, so it melted Y in place of Dy, and only the DFT relaxation tells the two apart. There Dy is trivalent, with its 4f electrons held in the core, so their levels are left out of the gap.", "check_against_measurements": "This method missed its check: for six elements, differences between mean shifts were 0.32 V off, where 0.25 was allowed and predicting no change gives 0.44. That supports a large change's direction, and not its size. The other quantities are unchecked. Measured with Dy alone, in other stacks: about −0.25 V from a 1 nm cap, of which an unknown share reached the interface (Van Elshocht et al., Journal of Vacuum Science and Technology B 27, 209, 2009). No measured shift was compared for Sn.", "limits": "There is no silicon channel, gate metal or fixed charge, and the layer was put at the interface by hand. The potentials have no explicit long-range electrostatics. PET-MAD's energies favour large dipoles more than r²SCAN's do, so it probably exaggerates differences between layers. The slab's free faces can set its gap. The melt's height is fixed by an assumed volume for each oxide, which the added thickness mostly repeats.", "note": "This is one small glass. Its step scatters from glass to glass by 0.6 to 1.2 V, depending on the layer, so only the mean of many is a prediction. A state's shares are as our DFT code divides it among the atoms, and another division would give other shares.", "caution": "Some of these results are doubtful; see the notes after them.", "zero_of_the_shifts": "The blank only adds HfO₂ to HfO₂, which should shift nothing, yet its vacuum step lies 0.26 ± 0.05 V from that of the stack with no layer, for an unknown cause. So the zero of these shifts is unsure by about that much, and those from the blank were mostly more negative than the measured ones. This layer's mean shift is negative from the blank and positive from the stack with no layer, so the calculation doesn't show which way it moves a threshold.", "threshold_shift_of_all_cells_V": {"mean": -0.231, "standard_error": 0.069, "cells": 121, "mean_from_the_stack_with_no_layer": 0.03}, "r2SCAN": {"vacuum_step_hafnia_less_silica_eV": -1.79, "slab_gap_eV": 3.883, "highest_filled_state_shares": {"O": 0.95, "Si": 0.01, "Hf": 0.03, "Sn": 0.01, "Dy": 0.0}, "lowest_empty_state_shares": {"O": 0.6, "Si": 0.06, "Hf": 0.03, "Sn": 0.26, "Dy": 0.04}, "threshold_shift_V": 0.524, "largest_force_left_eV_per_angstrom": 0.119, "dopants": {"Dy": {"effective_coordination_number": 6.16, "oxygen_bond_angstrom": 2.305, "share_of_its_oxygens_on_Si": 0.45, "share_of_its_oxygens_on_Hf": 0.68}, "Sn": {"effective_coordination_number": 4.59, "oxygen_bond_angstrom": 2.005, "share_of_its_oxygens_on_Si": 0.74, "share_of_its_oxygens_on_Hf": 0.21}}, "Si_O_Si_bridges": 37, "oxygens_on_one_Si": 23, "O_O_bonds": 0}, "structure_from_the_learned_potentials": {"cell_angstrom": [10.5, 10.5, 29.0], "elements": "O O Si O O O O O O Si Si O Si Si Si O O O Si O O O Si O O O Si Si O O Si O O O Si O Si O O Si O O O O O Si O Si O Si Si O O Si Si Si O O O O O Si O O O O Si Si O O O O Hf O O Hf Hf O O Hf O O O Hf O O O O O O O O O Hf O O O Hf Hf O O Hf O Hf O O Hf O Hf O Hf O O O Hf O Hf Hf O O O O O Hf Hf O Hf Hf Hf Hf O O O O O O Hf O O O O Hf O O O Sn O O O O Sn O Dy O Dy O Sn O Dy O O O O O Sn Dy", "tags": "0111101110000010111110111110000101101110001000100110001101101110110101012112212111112221121122221122211112222121211112222211211211111122112222221111111111111111111111", "positions_angstrom": [[4.499, 5.243, 7.956], [0.821, 2.04, 11.659], [7.483, 2.2, 12.88], [2.026, 10.38, 20.206], [1.969, 6.126, 16.562], [5.368, 9.921, 7.786], [7.234, 5.304, 18.214], [9.477, 0.296, 10.573], [0.099, 6.049, 10.285], [0.792, 3.009, 8.606], [7.914, 2.068, 6.332], [8.447, 5.785, 8.465], [2.76, 0.124, 5.592], [0.438, 2.083, 5.821], [9.051, 6.507, 9.862], [2.792, 8.955, 5.178], [1.417, 3.467, 15.705], [9.206, 8.169, 9.714], [0.304, 6.629, 16.699], [7.959, 6.238, 11.032], [2.582, 9.107, 13.886], [0.823, 3.657, 5.437], [3.92, 7.94, 10.667], [5.831, 1.298, 9.763], [7.728, 9.012, 11.77], [0.113, 0.344, 13.998], [2.23, 1.659, 10.862], [3.788, 9.513, 7.979], [1.086, 4.467, 7.887], [6.609, 2.054, 5.327], [2.963, 7.455, 6.009], [1.82, 9.726, 16.375], [4.731, 3.863, 5.702], [5.017, 3.894, 10.064], [4.172, 5.174, 9.539], [4.02, 1.155, 5.173], [1.58, 5.978, 11.053], [9.148, 7.341, 16.753], [4.692, 6.628, 10.04], [8.201, 5.135, 7.008], [9.337, 1.757, 5.579], [6.716, 5.608, 6.439], [3.709, 2.053, 11.363], [8.079, 3.522, 7.036], [2.84, 0.066, 7.211], [6.01, 0.874, 8.201], [2.622, 5.098, 10.1], [5.057, 2.26, 5.859], [9.622, 5.495, 6.238], [9.848, 1.879, 10.915], [5.18, 2.444, 10.766], [3.342, 8.028, 7.486], [1.396, 0.926, 5.131], [5.08, 5.308, 6.427], [3.041, 9.804, 15.294], [7.828, 3.287, 15.669], [7.493, 1.018, 7.522], [10.19, 8.862, 12.182], [2.388, 7.448, 11.137], [1.676, 6.366, 6.026], [2.068, 2.398, 9.43], [4.955, 4.899, 14.089], [9.989, 2.811, 9.57], [4.261, 6.503, 5.628], [3.758, 9.177, 9.596], [3.489, 5.641, 14.374], [0.707, 5.04, 6.375], [9.117, 9.221, 10.955], [0.707, 1.94, 7.403], [4.958, 8.287, 11.873], [5.08, 1.998, 7.472], [6.168, 2.521, 12.017], [9.069, 4.815, 22.33], [5.684, 7.608, 19.741], [5.503, 10.348, 20.183], [3.818, 2.228, 23.435], [7.318, 2.229, 23.437], [6.322, 7.718, 16.922], [5.567, 6.177, 23.81], [2.116, 9.186, 18.472], [2.212, 2.397, 19.694], [5.59, 5.058, 20.241], [9.163, 5.04, 20.124], [0.458, 1.274, 19.782], [0.314, 8.951, 22.054], [9.07, 3.372, 23.859], [3.817, 8.95, 22.051], [5.662, 5.491, 12.772], [8.967, 2.39, 16.374], [3.821, 6.229, 21.851], [3.742, 7.968, 18.156], [3.295, 0.9, 15.066], [7.312, 8.949, 22.052], [9.062, 10.063, 22.337], [7.315, 6.23, 21.851], [9.063, 0.929, 23.809], [1.993, 5.177, 20.016], [7.32, 6.532, 19.803], [5.565, 10.067, 22.34], [7.322, 3.7, 22.043], [2.066, 3.37, 23.853], [9.003, 3.994, 18.127], [5.47, 2.36, 19.822], [5.699, 3.857, 18.499], [7.703, 2.724, 18.934], [0.318, 6.231, 21.85], [5.57, 4.817, 22.328], [5.566, 0.932, 23.816], [0.314, 7.474, 23.44], [0.072, 6.319, 15.075], [3.816, 7.475, 23.44], [7.39, 9.878, 18.407], [9.062, 8.618, 23.864], [9.097, 0.276, 20.21], [9.206, 9.119, 17.906], [3.684, 0.001, 18.209], [7.199, 0.943, 19.753], [0.316, 2.227, 23.434], [2.065, 6.175, 23.806], [3.82, 3.699, 22.041], [2.066, 0.928, 23.807], [0.314, 0.98, 21.85], [4.023, 2.773, 17.606], [5.438, 9.409, 17.698], [7.312, 7.474, 23.441], [6.415, 3.151, 16.516], [0.364, 6.506, 19.748], [2.065, 10.062, 22.335], [7.489, 6.579, 15.823], [3.899, 6.591, 19.734], [5.767, 5.545, 15.382], [2.042, 7.71, 19.989], [0.306, 10.461, 18.244], [7.493, 0.775, 13.581], [3.823, 0.98, 21.852], [2.065, 8.618, 23.862], [3.827, 1.245, 19.747], [0.07, 2.761, 18.465], [7.313, 0.98, 21.853], [0.318, 3.7, 22.039], [5.563, 8.621, 23.869], [2.069, 4.814, 22.328], [9.066, 6.177, 23.808], [5.568, 3.374, 23.855], [5.8, 0.512, 16.627], [6.635, 7.207, 12.186], [7.498, 7.533, 14.058], [0.046, 5.427, 17.901], [0.614, 7.831, 17.899], [4.294, 8.937, 15.832], [1.286, 9.929, 12.7], [9.02, 7.667, 19.558], [0.272, 1.084, 16.029], [2.135, 0.04, 11.058], [2.092, 3.997, 17.969], [8.746, 2.474, 11.891], [1.553, 5.078, 14.518], [4.152, 5.302, 18.14], [8.644, 9.588, 13.991], [7.604, 3.304, 14.086], [4.685, 3.32, 14.339], [9.189, 9.964, 16.122], [8.441, 4.744, 16.115], [1.358, 5.308, 12.515], [4.756, 2.007, 15.863], [4.102, 6.762, 16.309]]}, "structure_after_r2SCAN": {"cell_angstrom": [10.5, 10.5, 29.0], "elements": "O O Si O O O O O O Si Si O Si Si Si O O O Si O O O Si O O O Si Si O O Si O O O Si O Si O O Si O O O O O Si O Si O Si Si O O Si Si Si O O O O O Si O O O O Si Si O O O O Hf O O Hf Hf O O Hf O O O Hf O O O O O O O O O Hf O O O Hf Hf O O Hf O Hf O O Hf O Hf O Hf O O O Hf O Hf Hf O O O O O Hf Hf O Hf Hf Hf Hf O O O O O O Hf O O O O Hf O O O Sn O O O O Sn O Dy O Dy O Sn O Dy O O O O O Sn Dy", "tags": "0111101110000010111110111110000101101110001000100110001101101110110101012112212111112221121122221122211112222121211112222211211211111122112222221111111111111111111111", "positions_angstrom": [[4.499, 5.243, 7.956], [0.858, 2.171, 11.612], [7.475, 2.343, 12.791], [1.99, 11.064, 19.81], [1.929, 6.691, 16.207], [5.368, 9.921, 7.786], [7.202, 5.983, 17.796], [9.55, 0.382, 10.501], [0.119, 6.234, 10.118], [0.792, 3.009, 8.606], [7.914, 2.068, 6.332], [8.447, 5.785, 8.465], [2.76, 0.124, 5.592], [0.438, 2.083, 5.821], [9.058, 6.631, 9.75], [2.792, 8.955, 5.178], [1.346, 3.941, 15.476], [9.166, 8.285, 9.504], [0.261, 7.241, 16.324], [8.018, 6.419, 10.968], [2.729, 9.406, 13.661], [0.823, 3.657, 5.437], [3.925, 8.028, 10.641], [5.823, 1.332, 9.752], [7.711, 9.206, 11.552], [0.142, 0.422, 13.645], [2.229, 1.722, 10.805], [3.788, 9.513, 7.979], [1.086, 4.467, 7.887], [6.609, 2.054, 5.327], [2.963, 7.455, 6.009], [1.828, 10.25, 15.995], [4.731, 3.863, 5.702], [4.936, 3.942, 10.076], [4.158, 5.245, 9.525], [4.02, 1.155, 5.173], [1.546, 6.134, 10.923], [9.108, 7.939, 16.36], [4.683, 6.711, 10.014], [8.201, 5.135, 7.008], [9.337, 1.757, 5.579], [6.716, 5.608, 6.439], [3.709, 2.024, 11.347], [8.079, 3.522, 7.036], [2.84, 0.066, 7.211], [6.01, 0.874, 8.201], [2.601, 5.238, 10.037], [5.057, 2.26, 5.859], [9.622, 5.495, 6.238], [9.888, 1.955, 10.889], [5.151, 2.48, 10.733], [3.342, 8.028, 7.486], [1.396, 0.926, 5.131], [5.08, 5.308, 6.427], [3.103, 10.315, 14.977], [7.86, 3.68, 15.451], [7.493, 1.018, 7.522], [10.168, 8.815, 11.968], [2.374, 7.59, 11.121], [1.676, 6.366, 6.026], [2.112, 2.49, 9.393], [4.909, 5.3, 13.888], [9.986, 2.874, 9.543], [4.261, 6.503, 5.628], [3.738, 9.246, 9.582], [3.448, 6.078, 14.066], [0.707, 5.04, 6.375], [9.12, 9.312, 10.766], [0.707, 1.94, 7.403], [4.954, 8.439, 11.818], [5.08, 1.998, 7.472], [6.153, 2.635, 11.953], [9.025, 5.554, 21.917], [5.601, 8.336, 19.322], [5.447, 11.024, 19.753], [3.774, 2.968, 23.023], [7.274, 2.968, 23.025], [6.272, 8.25, 16.667], [5.523, 6.917, 23.398], [2.064, 9.834, 18.099], [2.184, 3.061, 19.332], [5.575, 5.792, 19.827], [9.096, 5.731, 19.742], [0.428, 1.927, 19.393], [0.27, 9.691, 21.641], [9.026, 4.112, 23.447], [3.773, 9.69, 21.638], [5.701, 5.737, 12.574], [9.001, 2.811, 16.16], [3.778, 6.968, 21.439], [3.641, 8.547, 17.776], [3.338, 1.398, 14.727], [7.268, 9.689, 21.64], [9.018, 10.803, 21.924], [7.272, 6.97, 21.439], [9.019, 1.668, 23.397], [1.977, 5.864, 19.629], [7.234, 7.246, 19.386], [5.521, 10.807, 21.927], [7.278, 4.44, 21.631], [2.023, 4.11, 23.44], [8.991, 4.638, 17.851], [5.44, 3.05, 19.492], [5.661, 4.497, 18.129], [7.665, 3.409, 18.634], [0.274, 6.971, 21.438], [5.526, 5.556, 21.916], [5.522, 1.672, 23.404], [0.27, 8.214, 23.027], [0.064, 6.887, 14.71], [3.772, 8.214, 23.027], [7.392, 10.384, 18.134], [9.018, 9.358, 23.452], [9.067, 0.949, 19.801], [9.196, 9.747, 17.559], [3.626, 0.592, 17.828], [7.158, 1.592, 19.318], [0.272, 2.967, 23.021], [2.021, 6.915, 23.394], [3.776, 4.439, 21.629], [2.022, 1.668, 23.394], [0.27, 1.72, 21.438], [3.983, 3.328, 17.336], [5.408, 9.911, 17.528], [7.268, 8.214, 23.028], [6.422, 3.683, 16.264], [0.314, 7.186, 19.354], [2.021, 10.802, 21.922], [7.411, 6.979, 15.687], [3.805, 7.214, 19.328], [5.671, 6.017, 15.174], [1.966, 8.392, 19.627], [0.294, 11.125, 17.821], [7.449, 0.947, 13.539], [3.779, 1.72, 21.44], [2.021, 9.357, 23.45], [3.8, 1.932, 19.297], [0.045, 3.492, 18.241], [7.269, 1.72, 21.441], [0.274, 4.44, 21.627], [5.519, 9.361, 23.456], [2.025, 5.554, 21.916], [9.022, 6.917, 23.396], [5.524, 4.114, 23.442], [5.86, 1.149, 16.624], [6.666, 7.422, 12.021], [7.454, 7.814, 13.867], [0.004, 6.075, 17.543], [0.58, 8.458, 17.502], [4.393, 9.56, 15.577], [1.282, 9.843, 12.445], [8.999, 8.306, 19.192], [0.276, 1.524, 15.551], [2.022, 0.114, 10.831], [2.043, 4.598, 17.638], [8.764, 2.541, 11.832], [1.511, 5.538, 14.307], [4.097, 5.906, 17.757], [8.659, 9.771, 13.786], [7.61, 3.547, 13.887], [4.631, 3.741, 14.152], [9.162, 10.524, 15.788], [8.467, 5.176, 15.801], [1.243, 5.453, 12.355], [4.759, 2.46, 15.653], [4.044, 7.374, 15.907]]}, "notes_on_the_results": {"known_limit": "Where our DFT code holds a lanthanide's 4f shell in the core, it uses pslibrary's PAW files with an added f projector. That projector was set by agreement with VASP, so a repeat in VASP isn't wholly independent. "}, "run_times": ["melt and quench of 2 cells with the learned potential PET-MAD, 64 runs (166 atoms): 2,540 to 7,335 s each on 4 vCPUs (AMD EPYC, Intel Xeon).", "r²SCAN relaxation in our DFT code, 127 runs (166 atoms): 110 to 2,167 s each on 16 vCPUs (AMD EPYC, Intel Xeon).", "HSE06 single point in our DFT code, 3 runs (166 atoms): 571 to 743 s each on 16 vCPUs (AMD EPYC)."]}